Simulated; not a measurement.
{"formula": "RbMnPuBr6", "space_group": "P-31c", "property": "orbital make-up of the electronic states", "method": {"name": "r²SCAN+U (U = 1.7 eV on Mn and 1 eV on Pu), with Löwdin's projections of the states", "program": "dft", "known_error": "We haven't tested it with a U on an f shell, and without a U another choice of orbitals often changes a share by 10 to 60% of itself, and typically moves a centre by 0.1 eV, or by 0.3 for an early metal's d and 0.7 for a metal's p."}, "notes": ["The DFT code projects the states on free atoms' orbitals, made orthogonal by Löwdin's method, and our own script averages over energy, so counts and shares are approximate.", "A shell's centre is the mean energy of the middle 80% of its filled states, over all its element's atoms, and its marks are the means around their 10% and 90% points. Its count includes its share of the bonds, so a formally empty shell has one too.", "Energies are from the valence-band top, and states are counted down to −12 eV, or −17 for Rb 4p, Pu 6d and Br 4p. A shell may have gaps between its marks, so its centre is a mean and needn't be a level. Weight in a distant band can pull a mark far out, and the centre too.", "The U lowers the filled states of the shell that it acts on and raises the empty ones, so these figures depend on its size.", "In reality the 5f states of Pu are much changed by spin–orbit coupling and by correlation, which are left out, so their figures are only a rough guide.", "The shares of the highest filled and the lowest empty state are means over any states that are degenerate with them. Those within 0.3 eV can differ, since a flatter band nearby can outweigh that state.", "The rest of the states lies in shells that aren't named, such as most elements' outer s, or in no orbital, as between the atoms. Most metals' empty p shells aren't projected on, so their neighbours' counts and shares take in part of that weight.", "The d shell of Pu is wide enough to take in part of the neighbours' states, so its weight in the filled states can be too high.", "These states are calculated without spin–orbit coupling, which would split Br 4p and Rb 4p.", "The remaining notes are on the crystal's structure and ground state.", "In our tests on five chlorides and bromides, the gap in r²SCAN with a U was up to 1.5 eV too narrow.", "With spin–orbit coupling a gap in r²SCAN+U is usually too narrow, so it needn't be nearer the real one than the gap without.", "r²SCAN+U can choose the wrong magnetic order, or give one to a crystal that really has none."], "caution": "The crystal's structure or ground state is in some doubt; see the notes after the results.", "values": {"filled_shells": {"Rb 4p": {"electrons_per_atom": 6.0, "centre_eV": -9.96, "lower_mark_eV": -10.0, "upper_mark_eV": -9.9}, "Mn 3d": {"electrons_per_atom": 5.2, "centre_eV": -3.47, "lower_mark_eV": -4.1, "upper_mark_eV": -1.3}, "Pu 6d": {"electrons_per_atom": 1.8, "centre_eV": null, "lower_mark_eV": null, "upper_mark_eV": -1.6}, "Pu 5f": {"electrons_per_atom": 5.2, "centre_eV": -0.57, "lower_mark_eV": -1.9, "upper_mark_eV": 0.0}, "Br 4p": {"electrons_per_atom": 5.5, "centre_eV": -2.03, "lower_mark_eV": -3.3, "upper_mark_eV": -1.0}}, "shares_within_0.3_eV_of_the_valence_band_top_percent": {"Pu 5f": 87, "Br 4p": 12, "the rest": 1}, "shares_within_0.3_eV_of_the_conduction_band_bottom_percent": {"Pu 5f": 92, "Br 4p": 6, "the rest": 1}, "shares_of_the_highest_filled_state_percent": {"Pu 5f": 97, "Br 4p": 2, "the rest": 1}, "shares_of_the_lowest_empty_state_percent": {"Pu 5f": 93, "Br 4p": 4, "Mn 3d": 1, "Pu 6d": 1, "the rest": 1}}, "structure": {"cell": {"a": 7.265, "c": 15.044}, "sites": [["Rb", "2b", 0, 0, 0], ["Mn", "2c", "1/3", "2/3", 0.25], ["Pu", "2d", "2/3", "1/3", 0.25], ["Br", "12i", 0.0184, 0.3776, 0.1441]], "relaxed_in": "r²SCAN+U (U = 1.7 eV on Mn and 1 eV on Pu)", "starting_structure": "a calculated one from the Alexandria database"}, "ground_state": {"method": "r²SCAN+U", "program": "dft", "energy_above_hull_meV_per_atom": 20, "magnetic_order": "antiferromagnetic"}, "notes_on_the_results": {"notes": ["Part of Pu 6d lies far down, among the s bands, which pull its lower mark down to −14.3 eV, and can pull its centre too, which comes out at −4.76 eV, so neither is given as a value.", "The highest energy at which Rb 4p holds most of the states is −9.94 eV, and the next band begins 5.85 eV above that.", "The remaining notes are on the crystal's structure and ground state.", "The ground state's moments on plutonium are the spins alone, without the orbital moments that spin–orbit coupling brings. The real moments on plutonium, and their order, may be quite different, or they may vanish.", "An order of the f orbitals shifts atoms by up to 0.02 Å, which is averaged out in the structure that is given.", "The electrons with a U may settle in several states, and this is the lowest that a search found in this cell."]}, "run_times": {"this_property": ["r²SCAN+U single point with density of states (18 atoms, 48 k-points, 324-point k-mesh for the density of states, spin-polarised): 4.7 min on 16 vCPUs (Intel Xeon)."]}}